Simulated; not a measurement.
{"formula": "MoRhPd2", "space_group": "P4mm", "property": "Bader charges", "method": {"name": "r²SCAN, with Bader's analysis of the density", "program": "our DFT code", "known_error": "In our tests on over 100 crystals, our DFT code's and VASP's mean charges of an element differed by 0.01 e in the median, and by about 0.3 e at most, in perchlorates, where our DFT code's match a calculation with all the electrons."}, "notes": ["Sites are numbered by element in the order of the structure's list, and are given only where an element's atoms differ by 0.05 e or more.", "A Bader charge is not an oxidation state: in a salt it's usually smaller, and in an alloy it also counts how the atoms share the space.", "Our own script averages the atoms' charges, and gives any maximum of the density on a bond between two like atoms of a non-metal or metalloid to those atoms.", "Electrons between the atoms, as in an electride, count as an atom's unless the density has a maximum there."], "values": {"mean_charges_e": {"Mo": 0.79, "Rh": -0.33, "Pd": -0.23}, "charges_of_unlike_sites_e": {"Pd1": -0.11, "Pd2": -0.34}, "mean_basin_volumes_Å3": {"Mo": 13.1, "Rh": 14.9, "Pd": 15.5}}, "structure": {"cell": {"a": 2.749, "c": 7.802}, "sites": [["Mo", "1a", 0, 0, 0], ["Rh", "1b", 0.5, 0.5, 0.2286], ["Pd", "1a", 0, 0, 0.4879], ["Pd", "1b", 0.5, 0.5, 0.7493]], "relaxed_in": "r²SCAN", "starting_structure": "a calculated one from the Alexandria database"}, "ground_state": {"method": "r²SCAN", "program": "our DFT code", "energy_above_hull_meV_per_atom": 50, "magnetic_order": "none"}, "run_times": {"this_property": ["Our DFT code, r²SCAN single point with Bader charges (4 atoms, 3,468 k-points): 36 s on 4 vCPUs (Intel Xeon)."]}}